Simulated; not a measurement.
{"formula": "AmClF", "space_group": "P4/nmm", "property": "orbital make-up of the electronic states", "method": {"name": "r²SCAN, with Löwdin's projections of the states", "program": "our DFT code", "known_error": "In our tests on 61 crystals, our DFT code and VASP agreed within 0.05 eV on a centre and 1 point on a share nine times in ten, but another choice of orbitals often changes a share by 10 to 60% of itself, and typically moves a centre by 0.1 eV, or by 0.3 for an early metal's d and 0.7 for a metal's p."}, "notes": ["Our DFT code projects the states on free atoms' orbitals, made orthogonal by Löwdin's method, and our own script averages over energy, so counts and shares are approximate.", "A shell's centre is the mean energy of the middle 80% of its filled states, over all its element's atoms, and its marks are the means around their 10% and 90% points. Its count includes its share of the bonds, so a formally empty shell has one too.", "What a shell has below the lowest energy that is counted, as in the 2s bands of N, O and F, is left out, so its count can be short.", "Energies are from the valence-band top, and states are counted down to −12 eV. A shell may have gaps between its marks, so its centre is a mean and needn't be a level. Weight in a distant band can pull a mark far out, and the centre too.", "In reality the 5f states of Am are much changed by spin–orbit coupling and by correlation, which are left out, so their figures are only a rough guide.", "The shares of the highest filled and the lowest empty state are means over any states that are degenerate with them. Those within 0.3 eV can differ, since a flatter band nearby can outweigh that state.", "The rest of the states lies in shells that aren't named, such as most elements' outer s, or in no orbital, as between the atoms. Most metals' empty p shells aren't projected on, so their neighbours' counts and shares take in part of that weight.", "The d shell of Am is wide enough to take in part of the neighbours' states, so its weight in the filled states can be too high.", "The remaining notes are on the crystal's structure and ground state.", "Nearly all the compounds of Am from which the hull is built are copies of like elements' compounds, so a missing competing phase is likelier than usual.", "In our tests against measurement, r²SCAN bound trivalent americium too weakly, by about 0.8 eV for each Am atom, and tetravalent by 0.4. So it can make americium divalent where it really isn't.", "r²SCAN puts the filled 5f levels of americium too high and the empty ones too low, so the real gap may be much wider than r²SCAN's, as it was by 1.5 to 2 eV in our tests of three dioxides.", "With spin–orbit coupling a gap in r²SCAN is usually too narrow, so it needn't be nearer the real one than the gap without.", "r²SCAN can choose the wrong magnetic order, or give one to a crystal that really has none."], "structure": {"origin_choice": 2, "cell": {"a": 4.1, "c": 7.016}, "sites": [["Am", "2c", 0.25, 0.25, 0.2119], ["Cl", "2c", 0.25, 0.25, 0.6457], ["F", "2a", 0.75, 0.25, 0]], "relaxed_in": "r²SCAN", "starting_structure": "a guess, made by putting other elements into another crystal's structure, with its cell estimated from like compounds, by learned potentials and a fit to DFT's volumes"}, "values": {"filled_shells": {"Am 6d": {"electrons_per_atom": 0.8, "centre_eV": -6.72, "lower_mark_eV": -8.0, "upper_mark_eV": -2.7}, "Am 5f": {"electrons_per_atom": 7.0, "centre_eV": -0.15, "lower_mark_eV": -0.2, "upper_mark_eV": 0.0}, "Cl 3p": {"electrons_per_atom": 5.3, "centre_eV": -5.75, "lower_mark_eV": -6.8, "upper_mark_eV": -5.2}, "F 2p": {"electrons_per_atom": 5.5, "centre_eV": -7.46, "lower_mark_eV": -8.0, "upper_mark_eV": -6.5}}, "shares_within_0.3_eV_of_the_valence_band_top_percent": {"Am 5f": 97, "Am 6d": 1, "Cl 3p": 1, "F 2p": 1}, "shares_within_0.3_eV_of_the_conduction_band_bottom_percent": {"Am 6d": 68, "Am 5f": 17, "F 2p": 1, "Cl 3p": 1, "the rest": 14}, "shares_of_the_highest_filled_state_percent": {"Am 5f": 96, "Cl 3p": 2, "F 2p": 1, "Am 6d": 1}, "shares_of_the_lowest_empty_state_percent": {"Am 6d": 66, "Am 5f": 20, "F 2p": 1, "the rest": 13}}, "ground_state": {"method": "r²SCAN", "program": "our DFT code", "energy_above_hull_meV_per_atom": 0, "magnetic_order": "antiferromagnetic"}, "run_times": {"this_property": ["Our DFT code, r²SCAN single point with density of states (12 atoms, 100 k-points, 800-point k-mesh for the density of states, spin-polarised): 57 s on 16 vCPUs (Intel Xeon)."]}}